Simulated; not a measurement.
{"formula": "Ti2PSe", "space_group": "R3m", "property": "electric field gradients and quadrupole couplings", "method": {"name": "r²SCAN", "program": "dft", "known_error": "In our tests on 74 crystals, 83 quadrupole couplings of various elements lay typically 10% from the measured ones, and within 25% four times in five, though small ones can be far off."}, "notes": ["The gradients are for atoms at rest. Vzz is the tensor's principal value of largest size. A coupling is the size of eQVzz/h, for the isotope's tabulated quadrupole moment Q (Stone, IAEA, INDC(NDS)-0833, 2021). A site's number counts its element's sites in the structure's order."], "caution": "Some of these results are doubtful; see the notes after them.", "structure": {"cell": {"a": 3.526, "c": 18.445}, "sites": [["Ti", "3a", 0, 0, 0], ["Ti", "3a", 0, 0, 0.19], ["P", "3a", 0, 0, 0.5952], ["Se", "3a", 0, 0, 0.4259]], "relaxed_in": "r²SCAN", "starting_structure": "a calculated one from the Alexandria database"}, "values": {"sites": {"Ti1": {"Vzz_1e21_V_per_m2": 0.2, "asymmetry": 0.0, "Vzz_axis": "along c", "isotope": "49Ti", "quadrupole_coupling_size_MHz": 1.22, "highest_NQR_line_MHz": 0.261}, "Ti2": {"Vzz_1e21_V_per_m2": 0.85, "asymmetry": 0.0, "Vzz_axis": "along c", "isotope": "49Ti", "quadrupole_coupling_size_MHz": 5.1, "highest_NQR_line_MHz": 1.09}, "P": {"Vzz_1e21_V_per_m2": 0.53, "asymmetry": 0.0}, "Se": {"Vzz_1e21_V_per_m2": 4.42, "asymmetry": 0.0}}}, "ground_state": {"method": "r²SCAN", "program": "dft", "energy_above_hull_meV_per_atom": 79, "magnetic_order": "none"}, "notes_on_the_results": {"notes": ["At P and Se, a coarser mesh of k-points may change the gradient by up to a quarter, or by 0.04 × 10²¹ V/m² where it is small."]}, "run_times": {"this_property": ["r²SCAN single point with electric field gradients, 2 runs (4 atoms): 12 s (6,912 k-points) and 21 s (16,384 k-points) on 16 vCPUs (AMD EPYC)."]}}